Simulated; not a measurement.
{"formula": "RuC4O4F6", "space_group": "P-1", "property": "relaxed structure and formation energy", "method": {"name": "r²SCAN+rVV10", "program": "dft", "known_error": "On crystals of molecules or chains in our tests, it missed measured formation enthalpies by 0.07 eV per atom and volumes by 3% on average; but in 131 F-rich crystals, r²SCAN+rVV10, mostly without a U, made every volume smaller than the measured one, by 6% on average. Its competing phases and elements may have used any of our builds. Put on one zero, their energies agreed within 0.13 meV per atom in nine of ten, but about one magnetic run in fifty ended in another state."}, "notes": ["A learned potential took the relaxation's first steps, and DFT finished it. No distortion of lower symmetry was looked for, except any that an order of spins or orbitals brings, so the crystal may be unstable against one.", "The hull is built from a list of measured and predicted phases of these elements, in the same method. Most of those were relaxed by a learned potential and then loosely by DFT, which in a few left the potential's cell as it was.", "In our tests the cohesive energies of 22 transition metals missed by 0.4 eV per atom on average, and a compound carries its elements' errors in proportion.", "A label such as C1 counts that element's sites, in the structure's order.", "The formation energy is relative to hcp Ru, graphite, O₂ molecules and F₂ molecules.", "Our list of phases has no other structure of this formula, so none was compared.", "Without a U, the gap in r²SCAN+rVV10 of a compound with moments on an open d shell can be several times too narrow.", "The calculation leaves out spin–orbit coupling, which is strong on Ru, and can change or remove the moments, and with them the order and any gap.", "r²SCAN+rVV10 can choose the wrong magnetic order, or give one to a crystal that really has none."], "caution": "Some of these results are doubtful; see the notes after them.", "values": {"formation_energy_eV_per_atom": -1.437, "energy_above_hull_meV_per_atom": 134, "cohesive_energy_eV_per_atom": 5.05, "band_gap_eV": 0.81, "gap_is_direct": true, "least_direct_gap_eV": 0.81, "density_g_per_cm3": 2.98, "volume_Å3_per_atom": 12.17, "magnetic_order": "ferromagnetic", "kind_of_order_is_decided_in_this_method": false, "net_moment_μB_per_formula_unit": 1.0, "dimensions_of_bonding": 1, "is_polar": false, "nearest_neighbours_Å": {"C–O": 1.24, "C–F": 1.32, "Ru–O": 2.05}, "neighbours": {"Ru": "5 O (4 at 2.05 to 2.09 and 1 at 2.36 Å) and 1 Ru at 2.26 Å", "C1 and C3": "2 O at 1.24 to 1.27 Å (125 to 127° apart) and 1 C at 1.54 Å", "C2 and C4": "3 F at 1.32 to 1.35 Å and 1 C at 1.54 Å", "O1, O2 and O3": "1 C at 1.24 to 1.26 Å and 1 Ru at 2.05 to 2.07 Å (C–O–Ru 116 to 118°)", "O4": "1 C at 1.27 Å and 2 Ru at 2.09 and 2.36 Å", "F1, F2, F3, F4, F5 and F6": "1 C at 1.32 to 1.35 Å"}, "lowest_mixture_of_other_formulas": [{"formula": "CF4", "space_group": "C2/c", "share_of_atoms": 0.5, "formation_energy_eV_per_atom": -2.036, "structure_is_from": "the Materials Project"}, {"formula": "CO2", "space_group": "Pa-3", "share_of_atoms": 0.4, "formation_energy_eV_per_atom": -1.384, "structure_is_from": "the Materials Project"}, {"formula": "Ru", "share_of_atoms": 0.067}, {"formula": "C", "share_of_atoms": 0.033}], "energy_above_that_mixture_meV_per_atom": 134}, "structure": {"cell": {"a": 5.248, "b": 8.659, "c": 8.179, "alpha": 86.96, "beta": 80.61, "gamma": 85.16}, "sites": [["Ru", "2i", 0.1741, 0.4637, 0.0618], ["C", "2i", 0.0431, 0.2309, 0.8628], ["C", "2i", 0.0551, 0.0721, 0.7843], ["C", "2i", 0.299, 0.6242, 0.7425], ["C", "2i", 0.4776, 0.7018, 0.599], ["O", "2i", 0.0624, 0.6303, 0.7385], ["O", "2i", 0.1377, 0.674, 0.1704], ["O", "2i", 0.2119, 0.2527, 0.9498], ["O", "2i", 0.4101, 0.562, 0.8593], ["F", "2i", 0.1813, 0.9731, 0.2125], ["F", "2i", 0.1711, 0.0815, 0.626], ["F", "2i", 0.1913, 0.9631, 0.864], ["F", "2i", 0.348, 0.7602, 0.4811], ["F", "2i", 0.3319, 0.4007, 0.4682], ["F", "2i", 0.4118, 0.1855, 0.3403]], "relaxed_in": "r²SCAN+rVV10", "before_relaxation": {"source": "a measured one from the Crystallography Open Database", "space_group": "P-1", "cell": {"a": 5.245, "b": 8.61, "c": 9.052, "alpha": 82.47, "beta": 84.31, "gamma": 87}, "sites": [["Ru", "2i", 0.1805, 0.4649, 0.0572], ["C", "2i", 0.0431, 0.2418, 0.8764], ["C", "2i", 0.0745, 0.0936, 0.7974], ["C", "2i", 0.2742, 0.6391, 0.7625], ["C", "2i", 0.4353, 0.7146, 0.6244], ["O", "2i", 0.0379, 0.643, 0.7607], ["O", "2i", 0.1459, 0.6689, 0.1533], ["O", "2i", 0.2135, 0.2615, 0.9593], ["O", "2i", 0.3974, 0.5767, 0.8712], ["F", "2i", 0.1511, 0.9609, 0.2207], ["F", "2i", 0.2007, 0.1264, 0.6635], ["F", "2i", 0.205, 0.9787, 0.8736], ["F", "2i", 0.2938, 0.7685, 0.5144], ["F", "2i", 0.3935, 0.3899, 0.4267], ["F", "2i", 0.4342, 0.1703, 0.3429]]}}, "measured": ["Measured at 143 K: a = 5.245 Å, b = 8.610 Å, c = 9.052 Å, α = 82.47°, β = 84.31° and γ = 87.00° (Dikarev et al., Inorganic Chemistry, 2006; COD 4300553). The relaxed volume is 9.4% smaller. In the measured cell, the relaxed fractional coordinates put the farthest atom 0.58 Å from its measured place."], "notes_on_the_results": {"notes": ["The lowest orders that were compared lie within 1 meV per magnetic atom of each other, so in this method the crystal would order only below about 10 K, if at all, unless other pairs of spins couple more strongly.", "The crystal's relaxation moved far from the starting structure.", "Its volume ends 9% smaller and its cell's c ends 10% shorter than in the measured structure from which it began. The calculation leaves out thermal and zero-point expansion.", "Through its 5 O, Ru shares an edge with 1 Ru. That count leaves out C and F.", "The strongest bonds, judged by their lengths, form chains, and the shortest contact between those is F–F at 2.62 Å.", "The magnetic order is undecided, since the lowest states are too close to rank with confidence.", "The band gap is direct, at the zone-boundary point k = (0, 0.5, 0). Both edges of the gap belong to the minority spin. The conduction bands are as low at the zone-boundary point k = (0, 0.5, 0.5), to within 0.01 eV. Here k is in the reciprocal axes of the conventional cell."]}, "run_times": {"relaxation_and_ground_state": ["The learned potential PET-MAD, first guess at the structure, which DFT may not use (30 atoms): 14 s on 4 vCPUs (Intel Xeon).", "r²SCAN+rVV10 single point (30 atoms, 24 k-points, spin-polarised): 29 s on 4 vCPUs (Intel Xeon Platinum 8488C).", "r²SCAN+rVV10 single point (30 atoms, 128 k-points, spin-polarised): 4 s on one H100 GPU.", "r²SCAN+rVV10 single point, 24 runs (light settings): from 9 s (30 atoms, 60 k-points) to 32 s (60 atoms, 48 k-points, spin-polarised) on 16 vCPUs (AMD EPYC), summing to 8.9 min.", "r²SCAN+rVV10 relaxation (30 atoms, 54 k-points, spin-polarised, 11 steps): 7 s on one H100 GPU.", "r²SCAN+rVV10 relaxation, 6 runs (spin-polarised): from 13 s (30 atoms, 60 k-points, 2 steps) to 2.3 min (60 atoms, 36 k-points, 12 steps) on 16 vCPUs (AMD EPYC), summing to 5.4 min.", "r²SCAN+rVV10 single point, 2 runs (30 atoms, spin-polarised, light settings): 5.4 min (60 k-points) and 7.4 min (72 k-points) on 16 vCPUs (AMD EPYC).", "r²SCAN+rVV10 single point with band energies, 2 runs (30 atoms, 112 k-points, spin-polarised): 33 s (bands at 51 k-points) and 61 s (bands at 193 k-points) on 16 vCPUs (AMD EPYC).", "Together these used 7.7 vCPU-hours and 11 s of an H100."]}}